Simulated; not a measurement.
{"formula": "Sr2Pt3AuSn4", "space_group": "P-4m2", "property": "plasma frequency and Fermi velocity", "method": {"name": "r²SCAN", "program": "The DFT code and BoltzTraP2 26.3.1", "known_error": "In our tests on 28 metals, its plasma frequencies missed the measured ones by 13% in the median and were mostly too high, most of all in the magnets Fe and FeSn, at 1.7 and 2.6 times the measured."}, "notes": ["BoltzTraP2 interpolated the bands from 228 irreducible k-points. The sums over the Fermi surface are at 300 K, without spin–orbit coupling. The plasma frequency is Drude's, unscreened. All electrons are taken to have one mean free path λ, which isn't calculated. Correlations that make electrons heavier are left out."], "values": {"plasma_frequency_eV": 4.6, "rms_fermi_velocity_1e5_m_per_s": 6.89, "resistivity_times_mean_free_path_1e-16_ohm_m2": 16.8, "lowest_plasma_frequency_eV": 3.19, "highest_plasma_frequency_eV": 5.16, "resistivity_times_mean_free_path_along_best_axis_1e-16_ohm_m2": 12.9, "resistivity_times_mean_free_path_along_worst_axis_1e-16_ohm_m2": 41.6}, "structure": {"cell": {"a": 4.706, "c": 10.65}, "sites": [["Sr", "2g", 0, 0.5, 0.2452], ["Pt", "1a", 0, 0, 0], ["Pt", "2g", 0, 0.5, 0.6231], ["Au", "1b", 0.5, 0.5, 0], ["Sn", "1c", 0.5, 0.5, 0.5], ["Sn", "1d", 0, 0, 0.5], ["Sn", "2g", 0, 0.5, 0.8715]], "relaxed_in": "r²SCAN", "starting_structure": "a calculated one from the Alexandria database"}, "ground_state": {"method": "r²SCAN", "program": "dft", "energy_above_hull_meV_per_atom": 13, "magnetic_order": "none"}, "notes_on_the_results": {"notes": ["The plasma frequency is 5.16 eV in the ab plane and 3.19 along c, with a root mean square of 4.60. On their own k-mesh, these sums have 0.40 states per eV and atom at the Fermi level.", "The resistivity times λ is 12.9 × 10⁻¹⁶ Ω m² in the ab plane and 41.6 along c, with a harmonic mean of 16.8."]}, "run_times": {"this_property": ["r²SCAN single point with band energies (10 atoms, 196 k-points, bands at 40 k-points): 35 s on 4 vCPUs (AMD EPYC).", "r²SCAN single point with band energies, 4 runs (10 atoms, 196 k-points): from 16 s (bands at 105 k-points) to 43 s (bands at 320 k-points) on 16 vCPUs (AMD EPYC), summing to 1.9 min.", "BoltzTraP2, band interpolation and Boltzmann transport, 3 runs (10 atoms): from 9 s (6 bands, 40 irreducible k-points) to 13 s (7 bands, 228 irreducible k-points) on 4 vCPUs (AMD EPYC), summing to 33 s.", "Together these used 35 vCPU-minutes."]}}